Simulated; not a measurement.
{"formula": "Cu4TiTe4", "space_group": "I-42m", "property": "Seebeck coefficient against doping and temperature", "of": {"carriers": "electrons"}, "method": {"name": "Boltzmann equation at a constant relaxation time, on r²SCAN's bands with spin–orbit coupling", "program": "The DFT code and BoltzTraP2 26.3.1", "known_error": "In our only tests with gaps over 1 eV in r²SCAN, on three oxides and TiCoSb, whose gaps reach 2.2 eV, it fell short of all 14 measured coefficients, typically by a third."}, "notes": ["BoltzTraP2 interpolated the bands from 157 k-points that symmetry leaves distinct, and misses further points near the edges by about 3 meV.", "Each mass is that of one parabolic band with as many electrons and the same conductivity or Seebeck coefficient. Those are of the electrons alone, and count the undoped crystal's own among them.", "The values without an axis are for grains of all orientations side by side.", "While one sign of carrier conducts, the coefficient depends on how the relaxation time changes with energy, and not on its length. The second set of values has scattering in proportion to the density of states, which in doped crystals missed measurements by more, nearly always falling short, and sometimes had the wrong sign.", "Doping only moves the Fermi level in the static crystal's bands, which is crude at 10²¹ per cm³. Phonon drag and polarons are left out, and whether the crystal can be so doped or so heated isn't calculated.", "The remaining notes are on the crystal's structure and ground state.", "r²SCAN puts Cu's and Ag's filled d levels too high, so such a compound's gap is typically 0.6 to 1.1 eV too narrow, and can close."], "caution": "Some of these results are doubtful; see the notes after them.", "structure": {"cell": {"a": 5.959, "c": 12.052}, "sites": [["Cu", "4c", 0, 0.5, 0], ["Cu", "4e", 0, 0, 0.2367], ["Ti", "2a", 0, 0, 0], ["Te", "8i", 0.2426, 0.2426, 0.3745]], "relaxed_in": "r²SCAN", "starting_structure": "a calculated one, made by putting other elements into a structure from the Materials Project or the Crystallography Open Database and relaxing it with the learned potential PET-OMat"}, "values": {"net_doping_per_cm3": [1e+18, 1e+19, 1e+20, 1e+21], "seebeck_coefficient_microvolt_per_K": {"300 K": [-584, -386, -197, -67], "600 K": [-692, -495, -301, -138], "900 K": [-183, -542, -370, -190]}, "seebeck_coefficient_with_scattering_by_density_of_states_microvolt_per_K": {"300 K": [-516, -319, -135, 1], "600 K": [-613, -415, -220, -48], "900 K": [-229, -463, -284, -100]}, "seebeck_coefficient_by_axis_microvolt_per_K": {"a": {"300 K": [-580, -382, -192, -63], "600 K": [-686, -488, -294, -134], "900 K": [-98, -532, -367, -188]}, "c": {"300 K": [-591, -393, -204, -72], "600 K": [-701, -504, -310, -144], "900 K": [-326, -555, -375, -192]}}, "conductivity_over_relaxation_time_1e18_per_ohm_m_s": {"300 K": [0.027, 0.27, 2.5, 15], "600 K": [0.017, 0.17, 1.7, 12], "900 K": [0.031, 0.12, 1.1, 9.6]}, "conductivity_over_relaxation_time_by_axis_1e18_per_ohm_m_s": {"a": {"300 K": [0.025, 0.25, 2.3, 12], "600 K": [0.015, 0.15, 1.5, 10], "900 K": [0.03, 0.1, 0.98, 8.1]}, "c": {"300 K": [0.031, 0.31, 3.0, 20], "600 K": [0.021, 0.21, 2.1, 16], "900 K": [0.035, 0.15, 1.5, 13]}}, "undoped_seebeck_coefficient_microvolt_per_K": {"600 K": 43, "900 K": 97}, "undoped_seebeck_coefficient_with_scattering_by_density_of_states_microvolt_per_K": {"600 K": -70, "900 K": 5}, "undoped_seebeck_coefficient_by_axis_microvolt_per_K": {"a": {"600 K": 167, "900 K": 183}, "c": {"600 K": -204, "900 K": -70}}, "undoped_conductivity_over_relaxation_time_1e18_per_ohm_m_s": {"600 K": 0.00065, "900 K": 0.03}, "undoped_conductivity_over_relaxation_time_by_axis_1e18_per_ohm_m_s": {"a": {"600 K": 0.00065, "900 K": 0.03}, "c": {"600 K": 0.00065, "900 K": 0.031}}, "undoped_carriers_of_each_sign_per_cm3": {"600 K": 1.8e+16, "900 K": 1.1e+18}, "fermi_level_above_the_conduction_band_bottom_eV": {"300 K": [-0.11, -0.05, 0.02, 0.13], "600 K": [-0.3, -0.18, -0.05, 0.09], "900 K": [-0.47, -0.33, -0.15, 0.04]}, "conductivity_mass_in_electron_masses": {"300 K": [1.0, 1.0, 1.1, 1.9], "600 K": [1.6, 1.6, 1.7, 2.3], "900 K": [2.4, 2.4, 2.5, 2.9]}, "seebeck_mass_in_electron_masses": {"300 K": [2.0, 2.0, 2.0, 2.3], "600 K": [2.3, 2.3, 2.4, 2.7], "900 K": [2.7, 2.7, 2.8, 2.9]}, "highest_power_factor_over_relaxation_time_1e10_W_per_m_K2_s": {"300 K": 10, "600 K": 23, "900 K": 35}, "doping_at_that_power_factor_per_cm3": {"300 K": 2e+20, "600 K": 8e+20, "900 K": 1e+21}, "seebeck_coefficient_at_that_power_factor_microvolt_per_K": {"300 K": -162, "600 K": -149, "900 K": -190}, "gap_of_these_bands_eV": 1.01}, "ground_state": {"method": "r²SCAN", "program": "dft", "energy_above_hull_meV_per_atom": 0, "magnetic_order": "none"}, "notes_on_the_results": {"notes": ["The undoped crystal's own electrons and holes change the coefficient by 10 μV/K or more up to 10¹⁹ per cm³ at 900 K, and the second set's often at heavier doping and lower temperature too. Those values hang on the gap, and on giving electrons and holes the same relaxation time. r²SCAN usually makes a gap too narrow. HSE06 gives these bands a gap of 1.47 eV.", "The bands have a gap of 1.01 eV, against a gap of 1.08 eV without spin–orbit coupling.", "Within 0.3 eV of their bottom, the conduction bands have minima at a point near k = (0.18, 0.18, 1) (4 valleys), at the zone-boundary point k = (0.5, 0.5, 0) (2 valleys, 0.22 eV higher) and at a point near k = (0.07, 0.07, 1) (one valley, in one spin–orbit branch, 0.28 eV higher). Here k is in the reciprocal axes of the conventional cell. Valleys with a barrier of under 15 meV between them count as one. Where the coupling parts the spins, a valley that is named for a point may lie beside it.", "The undoped values hang on the gap, and the coefficient above all on the assumption that electrons and holes have the same relaxation time. At 600 K the two sets disagree even in its sign, so the bands alone don't settle it. At 600 K they hold only for a perfect crystal, since a real one's defects can outnumber so few carriers. At 300 K the gap is too wide for the sums to give them.", "The highest power factor is sought among the dopings of 10¹⁷ to 10²¹ per cm³ that give the coefficient the carriers' own sign, and leave the Fermi level within 0.5 eV of the gap. At 900 K it is still rising at one of those limits."]}, "run_times": {"this_property": ["r²SCAN+SOC single point with band energies, 3 runs (9 atoms, 75 k-points): from 10 s (bands at 27 k-points) to 53 s (bands at 120 k-points) on 16 vCPUs (AMD EPYC), summing to 85 s.", "r²SCAN+SOC single point with band energies (9 atoms, 75 k-points, bands at 4 k-points): 34 s on 4 vCPUs (AMD EPYC).", "BoltzTraP2, band interpolation and Boltzmann transport (9 atoms, 22 bands, 157 irreducible k-points): 17 s on 4 vCPUs (AMD EPYC).", "BoltzTraP2, band interpolation and search for valleys (9 atoms, 22 bands, 157 irreducible k-points): 10 s on 4 vCPUs (AMD EPYC).", "Together these used 27 vCPU-minutes."]}}